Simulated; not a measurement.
{"step": "CH2CCH* → CH2* + CHC*", "face": "NiAl(100)", "about": "Part of a network of reactions for the thermal atomic layer deposition of NiAl on itself. The slab was cut from the crystal at rev-vdW-DF2's lattice (a = 2.881 Å), and is 8.6 Å thick, with its lowest 57% of atoms held and Al outermost. In rev-vdW-DF2 its surface energy is 26% above that of the lowest face that was tried, (110), at chemical potentials midway between those of the film's equilibria with its two neighbouring solids. In rev-vdW-DF2's tests of this slab with Cl, CO and an adatom, a finer k-mesh than the energies' moved an energy of adsorption by up to 0.02 eV (1.4%), a wider cell (where the site was the same) by 0.007 eV (0.4%), and more held layers by 0.03 eV (1.9%), where the percentages are of those energies' mean size.", "method": "Plane-wave PAW DFT in our DFT code. rev-vdW-DF2 made the structures and vibrations, from starts that learned potentials proposed, and r²SCAN+rVV10, optB88-vdW and RPBE are single points on those structures. optB88-vdW is close kin to rev-vdW-DF2, so their agreement shows little, and RPBE has no dispersion, so it binds large fragments too weakly. A star marks what is adsorbed. Each fragment is alone in its cell on a clean face, where a film that grows is crowded and rough. Energies are electronic, with no zero-point energy unless they say so. The slab is Al48Ni36, with its lowest 48 atoms held, in a cell of 1.00 nm² by 25 Å, with a dipole correction. Its k-mesh is 2×2 shifted for structures and 3×3 shifted for energies, which are extrapolated from a Gaussian smearing of 0.2 eV. Each energy had a search for lower electronic states. rev-vdW-DF2's also tested for a magnet, and the other methods have spin only where it found one. Wavenumbers are with the slab held still, so by the reduced mass the stretch of a bond to one of its atoms is too low, by up to about half where that atom is much the lighter. Reactants and products are each at their lowest found, and apart, from runs that aren't among those timed here. Atoms count as bonded within 1.22 times the sum of their covalent radii plus 0.1 Å, and hollows of different stacking aren't told apart.", "search": "The learned potential PET-MAD began 18 scans and 40 guesses with the bonds half made, and refined the lowest, which it also tried at 24 other places. Another learned potential climbed from 32 copies of the lowest tops. DFT tried 2 of the lowest paths, and a lower one may exist. Moves between sites and conformers are taken to be faster than the step. One calculator jumped between all these structures, which is the likely cause of any warning on its trajectory's energy.", "known_errors": ["Against 15 barriers of small molecules on Ru, Rh, Ir and NiAl, derived from measurements (three are those of functionals that match molecular beams, one of them RPBE), the mean absolute error was 0.41 eV (46% of the mean size) in rev-vdW-DF2, 0.50 (55%) in r²SCAN+rVV10, 0.35 (39%) in optB88-vdW and 0.16 (18%) in RPBE. On average rev-vdW-DF2 put the 7 from the gas 0.56 eV (77%) too low, the 5 splittings on the surface 0.29 eV (31%) too low and the 3 recombinations 0.28 eV (22%) too high. In rev-vdW-DF2, 29 differences between them of over 0.2 eV (0.87 on average) were 58% off, and 86% had the right sign. So rev-vdW-DF2 missed our pass mark (0.2 eV and 25%, with differences under 50% off and 85% right in sign). RPBE met it. Trends between faces are barely tested. No measured case had a halogen, a precursor or a large ligand, or was on Mo or a silicide.", "A random 162 steps were searched again on PET-MAD alone, about three times as hard and from another seed. In rev-vdW-DF2 its top was over 0.1 eV lower (about 14% of a typical barrier) in 24, and that much higher in 11. Only 10 of the lower ones were converged saddles that lead to the products, and those were at most 0.5 eV lower.", "As a test of the program alone, VASP made r²SCAN+rVV10 single points on the same structures for 1099 steps of smaller fragments without spin. Its barriers differed from our DFT code's by a mean 0.004 eV (0.6% of their mean size), and by at most 0.03."], "outcome": "The top is a saddle that was converged on DFT's forces, with a negative curvature along its mode. DFT relaxations from its two sides gave the structures before and after it. Those could stop at 0.05 eV/Å, so either may be a shelf and no true minimum.", "top_above_the_reactants_eV": {"rev-vdW-DF2": 1.89, "r²SCAN+rVV10": 2.03, "optB88-vdW": 1.86, "RPBE": 1.93, "range": "0.17 eV, 9% of their mean size (0.17 eV without RPBE)"}, "reaction_energy_eV": {"rev-vdW-DF2": 0.27, "r²SCAN+rVV10": 0.31, "optB88-vdW": 0.2, "RPBE": 0.33, "range": "0.13 eV, 47% of their mean size (0.11 eV without RPBE)", "signs": "agree"}, "rates": {"about": "By transition-state theory, at kT/h over the highest in free energy of the top and the two sides, with no tunnelling, diffusion or count of equivalent paths. Where two fragments meet, a constant is per site, and is to be multiplied by both coverages. The adsorbate's atoms vibrate harmonically on a rigid slab, with imaginary modes and those under 50 cm⁻¹ raised to that, which understates the entropy of what is loosely bound.", "°C": [200, 300, 400], "forward": {"rev-vdW-DF2_zero_point_change_to_the_top_eV": -0.1, "rev-vdW-DF2_prefactor_over_the_top_at_300_°C_per_s": "9.7e+12", "log10_rate_constant_per_s": {"rev-vdW-DF2": [-6.2, -2.8, -0.4], "r²SCAN+rVV10": [-7.7, -4.0, -1.4], "optB88-vdW": [-5.8, -2.5, -0.1], "RPBE": [-6.6, -3.1, -0.7], "range": [1.9, 1.5, 1.3], "range_without_RPBE": [1.9, 1.5, 1.3]}}, "backward": {"rev-vdW-DF2_zero_point_change_to_the_top_eV": -0.01, "rev-vdW-DF2_prefactor_over_the_top_at_300_°C_per_s": "6.8e+12", "log10_rate_constant_per_s": {"rev-vdW-DF2": [-4.4, -1.4, 0.8], "r²SCAN+rVV10": [-5.5, -2.3, 0.0], "optB88-vdW": [-4.7, -1.6, 0.6], "RPBE": [-4.1, -1.2, 0.9], "range": [1.4, 1.1, 0.9], "range_without_RPBE": [1.1, 0.9, 0.8]}}}, "in_rev-vdW-DF2": {"apart": {"CH2CCH*": "C to 2 Al (×2); C to 1 Al", "CH2*": "C to 2 Al", "CHC*": "C to 4 Al and 1 Ni; C to 2 Al"}, "along_the_path": {"before": {"eV_against_the_top_on_the_structures_mesh": -1.87, "parting_C3–C4_Å": 1.41, "bonded": "C to 2 Al (×2); C to 1 Al"}, "top": {"eV_against_the_top_on_the_structures_mesh": 0.0, "parting_C3–C4_Å": 2.05, "bonded": "C to 2 Al (×3)"}, "after": {"eV_against_the_top_on_the_structures_mesh": -1.11, "parting_C3–C4_Å": 3.34, "bonded": "C to 2 Al (×2); C to 4 Al and 1 Ni"}}, "at_the_top": {"bonds_to_the_slab_Å": {"C1–Al(s)": [2.04, 2.1], "C3–Al(s)": [1.95, 2.07], "C4–Al(s)": [2.03, 2.28]}, "own_bonds_Å": {"C1–H2": 1.1, "C1–C3": 1.46, "C4–H5": 1.1, "C4–H6": 1.09}, "bader_charge_e": -3.16, "bader_charges_e": {"C1": -1.14, "H2": 0.03, "C3": -1.14, "C4": -0.98, "H5": 0.02, "H6": 0.04}, "work_function_eV": {"clean": 4.22, "with_it": 4.12}, "largest_move_of_a_slab_atom_Å": 0.35, "wavenumbers_cm-1": "393i 214 236 353 377 453 501 522 543 704 760 841 1012 1063 1316 2940 2971 3051", "structure_Å": "C1 0.00 0.00 1.50; H2 -0.22 0.08 2.57; C3 1.07 -0.88 1.03; C4 3.03 -0.82 1.64; H5 3.19 0.01 2.35; H6 2.88 -1.75 2.19; Al(s) 0.10 1.54 0.16; Al(s) -1.43 -0.75 0.15; Al(s) 1.00 -2.51 -0.04; Al(s) 2.53 -0.05 -0.18; Al(s) 4.66 -1.47 0.19"}}, "run_times": ["a search for a fragment's poses with the learned potential PET-MAD (90 atoms): 603 s on 16 vCPUs (Intel Xeon).", "a search for a step's saddles with the learned potential PET-MAD (90 atoms): 904 s on 16 vCPUs (AMD EPYC).", "rev-vdW-DF2 search for a saddle and its ends in our DFT code, with the learned potential PET-MAD choosing the steps (90 atoms): 1,115 s on 16 vCPUs (Intel Xeon).", "rev-vdW-DF2 relaxation of a slab in our DFT code (84 atoms): 53 s on 16 vCPUs (Intel Xeon).", "rev-vdW-DF2 single point on a slab in our DFT code, with a search for lower electronic states, 3 runs (84 to 90 atoms): 25 to 988 s each on 16 vCPUs (AMD EPYC, Intel Xeon).", "r²SCAN+rVV10 single point on a slab in our DFT code, with a search for lower electronic states, 2 runs (84 to 90 atoms): 116 to 214 s each on 16 vCPUs (AMD EPYC, Intel Xeon).", "optB88-vdW single point on a slab in our DFT code, with a search for lower electronic states, 2 runs (84 to 90 atoms): 37 to 86 s each on 16 vCPUs (AMD EPYC, Intel Xeon).", "RPBE single point on a slab in our DFT code, with a search for lower electronic states, 2 runs (84 to 90 atoms): 46 to 58 s each on 16 vCPUs (Intel Xeon).", "searches for saddles and their ends with a learned potential, and not DFT (90 atoms): 9 s on one shared H100.", "rev-vdW-DF2 force constants of an adsorbate by finite differences in our DFT code (90 atoms): 490 s on 16 vCPUs (AMD EPYC)."]}